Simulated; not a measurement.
{"formula": "Ca2YbReO6", "space_group": "P2_1/c", "property": "relaxed structure and formation energy", "method": {"name": "r²SCAN", "program": "dft", "known_error": "On oxides and halides in our tests, it missed measured formation enthalpies by 0.07 eV per atom and volumes by 1% on average. Its competing phases and elements may have used any of our builds. Put on one zero, their energies agreed within 0.13 meV per atom in nine of ten, but about one magnetic run in fifty ended in another state."}, "notes": ["A learned potential took the relaxation's first steps, and DFT finished it. No distortion of lower symmetry was looked for, except any that an order of spins or orbitals brings, so the crystal may be unstable against one.", "The values with spin–orbit coupling rest on a further run, with no atom moved and the spins started along c. All the others leave it out.", "The hull is built from a list of measured and predicted phases of these elements, in the same method. Most of those were relaxed by a learned potential and then loosely by DFT, which in a few left the potential's cell as it was.", "In our tests the cohesive energies of 22 transition metals missed by 0.4 eV per atom on average, and a compound carries its elements' errors in proportion.", "A label such as O1 counts that element's sites, in the structure's order.", "The formation energy is relative to fcc Ca, fcc Yb, hcp Re and O₂ molecules.", "Our list of phases has no other structure of this formula, so none was compared.", "r²SCAN binds trivalent Yb too weakly, by about 0.6 eV for each Yb atom beyond its usual error, and divalent YbCl₂ by 0.4, in our tests against measurement. It also puts Yb's filled 4f levels too high, which narrows the gap of a compound of divalent Yb or closes it.", "Its two gaps alone don't show whether spin–orbit coupling has inverted the bands.", "The magnetic orders were compared without spin–orbit coupling, which is strong on Re, and can change which is lowest.", "r²SCAN can give a metal moments that are too large, or that the real one lacks, and can choose the wrong order."], "caution": "Some of these results are doubtful; see the notes after them.", "structure": {"cell": {"a": 5.537, "b": 5.77, "c": 9.713, "beta": 125.22}, "sites": [["Ca", "4e", 0.2319, 0.0565, 0.75], ["Yb", "2a", 0, 0, 0], ["Re", "2d", 0.5, 0, 0.5], ["O", "4e", 0.164, 0.1853, 0.4463], ["O", "4e", 0.2528, 0.715, 0.4359], ["O", "4e", 0.3784, 0.0406, 0.27]], "relaxed_in": "r²SCAN", "before_relaxation": {"source": "a calculated one from the Open Quantum Materials Database", "space_group": "P2_1/c", "cell": {"a": 5.481, "b": 5.765, "c": 9.6, "beta": 124.62}, "sites": [["Ca", "4e", 0.2279, 0.0634, 0.7458], ["Yb", "2a", 0, 0, 0], ["Re", "2d", 0.5, 0, 0.5], ["O", "4e", 0.1585, 0.1785, 0.4463], ["O", "4e", 0.2632, 0.7193, 0.4321], ["O", "4e", 0.387, 0.0477, 0.2707]]}}, "values": {"formation_energy_eV_per_atom": -2.831, "energy_above_hull_meV_per_atom": 11, "cohesive_energy_eV_per_atom": 5.91, "band_gap_eV": 0.0, "states_at_fermi_level_per_eV_per_atom": 0.25, "unenhanced_sommerfeld_coefficient_mJ_per_K2_per_mol_of_atoms": 0.58, "density_g_per_cm3": 7.01, "volume_Å3_per_atom": 12.68, "magnetic_order": "ferrimagnetic", "kind_of_order_is_decided_in_this_method": true, "net_moment_μB_per_formula_unit": 1.0, "formation_energy_with_spin_orbit_eV_per_atom": -2.838, "band_gap_with_spin_orbit_eV": 0.05, "dimensions_of_bonding": 3, "is_polar": false, "nearest_neighbours_Å": {"Re–O": 1.94, "Yb–O": 2.21, "Ca–O": 2.34}, "neighbours": {"Ca": "8 O at 2.34 to 2.87 Å [1 more O at 3.32 Å]", "Yb": "6 O (2 at 2.21, 2 at 2.22 and 2 at 2.23 Å) [YbO₆ octahedron, angles 86 to 94°]", "Re": "6 O (4 at 1.94 and 2 at 2.00 Å) [ReO₆ octahedron]", "O1": "1 Re at 1.94 Å, 1 Yb at 2.22 Å and 3 Ca (1 at 2.36, 1 at 2.61 and 1 at 2.85 Å)", "O2": "1 Re at 2.00 Å, 1 Yb at 2.21 Å and 3 Ca (1 at 2.34, 1 at 2.57 and 1 at 2.87 Å)", "O3": "1 Re at 1.94 Å, 1 Yb at 2.23 Å and 2 Ca at 2.34 and 2.43 Å"}, "shortest_distances_of_other_pairs_Å": {"Ca–Re": 3.24, "Ca–Yb": 3.24, "Ca–Ca": 3.86, "Yb–Re": 3.97}, "lowest_mixture_of_other_formulas": [{"formula": "Ca3ReO6", "space_group": "R-3", "share_of_atoms": 0.667, "formation_energy_eV_per_atom": -2.759, "structure_is_from": "OQMD"}, {"formula": "Yb5Re2O12", "space_group": "C2/m", "share_of_atoms": 0.211, "formation_energy_eV_per_atom": -2.924, "structure_is_by_analogy": true}, {"formula": "Yb2O3", "space_group": "Ia-3", "share_of_atoms": 0.111, "formation_energy_eV_per_atom": -3.469, "structure_is_from": "the Materials Project"}, {"formula": "Re", "share_of_atoms": 0.011}], "energy_above_that_mixture_meV_per_atom": 11}, "notes_on_the_results": {"notes": ["The states at the Fermi level are averaged over about 0.1 eV. Its bands overlap so little that this average may be what gives it most of them, so they and the Sommerfeld coefficient are only rough.", "Through its 8 O, Ca shares faces with 1 Yb and 1 Re, edges with 4 Ca, 2 Yb and 2 Re, and corners with 6 Ca, 1 Yb and 1 Re. Through its 6 O, Yb shares faces with 2 Ca, edges with 4 Ca, and corners with 2 Ca and 6 Re. Through its 6 O, Re shares faces with 2 Ca, edges with 4 Ca, and corners with 2 Ca and 6 Yb.", "Any gap is under 0.05 eV, as the valence and conduction bands touch or nearly do.", "With an open 4f shell on Yb, the crystal may really have a gap: in our tests r²SCAN left none in NaYbS₂, to which HSE06 gave 2.2 eV."]}, "run_times": {"relaxation_and_ground_state": ["The learned potential PET-MAD, first guess at the structure, which DFT may not use (20 atoms): 13 s on 4 vCPUs (Intel Xeon).", "r²SCAN single point (20 atoms, 36 k-points, spin-polarised): 41 s on 4 vCPUs (Intel Xeon).", "r²SCAN single point, 26 runs: from 9 s (20 atoms, 120 k-points, light settings) to 1.7 min (40 atoms, 60 k-points, spin-polarised, light settings) on 16 vCPUs, summing to 15 min.", "r²SCAN relaxation (20 atoms, 150 k-points, spin-polarised, 12 steps): 24 min on 16 vCPUs (Intel Xeon).", "r²SCAN relaxation (20 atoms, 150 k-points, 6 steps): 36 s on 16 vCPUs (Intel Xeon).", "r²SCAN single point with band energies, 3 runs (20 atoms, 350 k-points, spin-polarised): from 49 s (bands at 63 k-points) to 75 s (bands at 262 k-points) on 16 vCPUs (Intel Xeon), summing to 3.1 min.", "r²SCAN single point with density of states (20 atoms, 72 k-points, 576-point k-mesh for the density of states, spin-polarised): 2.3 min on 16 vCPUs (Intel Xeon).", "r²SCAN+SOC single point with density of states (20 atoms, 72 k-points, 576-point k-mesh for the density of states): 29 min on 16 vCPUs (Intel Xeon).", "r²SCAN+SOC single point with band energies, 2 runs (20 atoms, 72 k-points): 47 s (bands at 17 k-points) and 60 s (with a search for the band edges over many further k-points) on 16 vCPUs (Intel Xeon).", "Together these used 20 vCPU-hours."]}}